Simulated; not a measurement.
{"formula": "CoAl2F9", "space_group": "C2/m", "property": "altermagnetism and spin splitting", "method": {"name": "r²SCAN+U (U = 2.3 eV on Co)", "program": "dft", "known_error": "Its classing of a given order agreed with a second analysis for all 137 antiferromagnets in our tests, so it is as sure as the calculated order and structure."}, "notes": ["These values belong to the calculated collinear order, which may well not be the real one, and another order would have others.", "The remaining notes are on the crystal's structure and ground state.", "In our tests on five chlorides and bromides, the gap in r²SCAN with a U was up to 1.5 eV too narrow. We have tested no fluoride, whose gap may be several eV too narrow.", "r²SCAN+U can choose the wrong magnetic order, or give one to a crystal that really has none.", "With a U, an order of the d orbitals can distort a crystal far more than it really does."], "values": {"is_altermagnet": false, "largest_spin_moment_within_a_sphere_μB": 3.2}, "structure": {"cell": {"a": 8.994, "b": 5.151, "c": 6.393, "beta": 90.1}, "sites": [["Co", "2a", 0, 0, 0], ["Al", "4i", 0.3335, 0, 0.3411], ["F", "2d", 0, 0.5, 0.5], ["F", "4f", 0.25, 0.25, 0.5], ["F", "4i", 0.1752, 0, 0.1724], ["F", "8j", 0.083, 0.254, 0.822]], "relaxed_in": "r²SCAN+U (U = 2.3 eV on Co)", "starting_structure": "a calculated one, made by putting other elements into a structure from the Materials Project or the Crystallography Open Database and relaxing it with the learned potential PET-OMat"}, "ground_state": {"method": "r²SCAN+U", "program": "dft", "energy_above_hull_meV_per_atom": 34, "magnetic_order": "antiferromagnetic"}, "notes_on_the_results": {"notes": ["In the calculated order, spins are opposed in all of the Co–Co pairs at 5.15 Å and in half at 5.18 Å. The real crystal's pattern can be another.", "It isn't an altermagnet, since a translation takes one spin's atoms to the other's, which makes the two spins' bands the same at every k-point. None of the orders that were searched is one.", "The remaining notes are on the crystal's structure and ground state.", "The crystal's structure is within 0.1 Å of space group P-3m1.", "The crystal's relaxation began in space group P-3m1 with 12 atoms in the primitive cell, and didn't keep that symmetry."]}}